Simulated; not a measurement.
{"material": "amorphous Sn₄₁Zn₃₉Ga₂₀ oxide", "family": "amorphous oxide semiconductors", "design": {"base": "Sn", "second": "Zn", "second_percent": 39, "third": "Ga", "third_percent": 20, "fourth": null, "fourth_percent": 0}, "nominal_atomic_percent": {"Ga": 7.97, "O": 60.16, "Sn": 16.33, "Zn": 15.54}, "method": "One cell of this glass, which learned potentials quenched from the melt and DFT then relaxed. One cell's values scatter about the glass's. Springs kept the hot anions from pairing. So fast a quench leaves more disorder than a real glass has, and the composition may really crystallise or unmix. VASP then calculated the cells in r²SCAN+rVV10 at one k-point, without spin. A cell counts as relaxed if no force is over 0.15 eV/Å. A learned potential proposes how the ions follow a strain or a field, and directions in which it slides are pinned. That can leave one cell's modulus a fifth too high. The moduli are Voigt's averages, an upper bound. Neighbours are counted within 1.32 times the cation's usual distance to its three nearest anions, and their means are over the cations. The mean bond length averages each kind of bond's median. The formation energy is from the elements' crystals and molecules, whose runs had their own cutoff and k-meshes, with no correction. The electrons' responses are plain r²SCAN's. ε∞ is from our DFT code, by perturbation theory on a 3×3×3 mesh, with the cells as VASP had relaxed them. The ions' part of κ is VASP's, with Born charges from a finite field at one k-point. The spectrum is VASP's, of independent electrons on a 3×3×3 mesh, with the empty bands raised by HSE06's shift. Tauc's line is fitted where α is 30,000 to 200,000 per cm, and no gap is given where it ends well below the cells' lowest transitions. The index is at 633 nm, from our DFT code's ε∞, with that spectrum's dispersion.", "check_against_measurements": {"summary": "Against measurements on dense films and bulk glasses of oxides and oxynitrides, this method's mean error, and its root-mean-square error in a change, were: density 1% low and 5% (45 cases); Young's modulus 18% low and 21% (29 cases); index 1% high and 3% (34 cases); dielectric constant κ 3% low and 37% (76 cases); Tauc gap 13% low and 23% (31 cases, and 1 with no value). Over amorphous materials of all sorts, they were 1% high and 2% for 50 bond lengths, and 1% high and 13% for 53 coordination numbers. No formation energy or thermal conductivity was compared. Those cases had ε∞ from VASP's finite field at one k-point, so the index and κ with our DFT code's ε∞ haven't been compared with measurements.", "properties": {"density": {"bar": "met", "least_change_taken_as_resolved": "12%"}, "Young's modulus": {"bar": "missed, with an error in a change of 21% (23% among films), against a bar of 11% and 64% for predicting no change", "least_change_taken_as_resolved": "26%"}, "refractive index": {"bar": "missed, with an error in a change of 4.1% among films, against a bar of 3.5% and 19% for predicting no change", "least_change_taken_as_resolved": "7%"}, "dielectric constant κ": {"bar": "missed, with an error in a change of 37% (45% among films), against a bar of 15% and 90% for predicting no change", "least_change_taken_as_resolved": "57%"}, "mean bond length": {"bar": "missed, with an error in a change of 2.7% among films, against a bar of 2% and 22% for predicting no change", "least_change_taken_as_resolved": "4%"}, "mean coordination number": {"bar": "missed, with an error in a change of 13% (15% among films), against a bar of 10% and 69% for predicting no change", "least_change_taken_as_resolved": "17%"}}}, "atoms_in_the_cell": {"Ga": 8, "O": 59, "Sn": 16, "Zn": 15}, "density_g_per_cm3": 6.123, "youngs_modulus_gpa": 117.902, "mean_coordination": 5.154, "mean_bond_length_angstrom": 2.029, "formation_energy_ev_per_atom": -1.749, "static_dielectric_constant": 13.913, "refractive_index": 2.096, "bulk_modulus_gpa": 106.321, "shear_modulus_gpa": 44.823, "electronic_dielectric_constant": 4.179, "hse06_gap_between_levels_at_gamma_ev": 2.241, "failures": [], "structure_from_the_learned_potential": {"cubic_cell_side_angstrom": 10.62, "positions_angstrom": {"Ga": [[5.303, 2.33, 8.316], [5.823, 9.603, 2.592], [0.491, 8.878, 4.415], [3.757, 7.812, 0.792], [0.543, 9.612, 7.479], [0.186, 1.998, 6.632], [1.574, 5.087, 4.425], [10.502, 5.686, 9.613]], "O": [[1.626, 5.342, 8.984], [0.027, 8.314, 6.104], [7.495, 5.461, 10.128], [2.269, 10.445, 7.33], [0.031, 1.541, 0.693], [7.976, 7.762, 7.59], [5.253, 4.083, 5.812], [10.329, 7.772, 3.096], [9.96, 10.295, 3.838], [10.095, 6.294, 7.933], [0.94, 2.284, 8.234], [6.569, 1.93, 7.102], [6.05, 6.708, 6.42], [7.554, 4.548, 7.83], [2.173, 10.519, 10.154], [5.398, 9.306, 7.611], [10.084, 0.29, 6.634], [2.962, 3.969, 3.813], [9.085, 2.527, 5.977], [10.208, 9.647, 9.137], [4.615, 5.629, 8.589], [1.62, 8.094, 8.279], [8.036, 7.836, 4.798], [5.667, 10.566, 0.963], [1.949, 7.989, 0.974], [7.414, 10.499, 3.173], [2.549, 4.883, 6.174], [2.537, 5.235, 1.137], [4.894, 6.264, 1.011], [4.662, 0.844, 9.243], [7.514, 5.232, 2.525], [1.5, 2.27, 5.378], [7.716, 2.195, 0.757], [6.929, 2.323, 4.415], [7.472, 10.511, 5.882], [4.136, 8.505, 9.79], [3.204, 7.422, 6.215], [7.014, 8.037, 2.295], [3.66, 2.643, 7.594], [4.094, 1.313, 4.938], [2.208, 9.406, 4.346], [7.558, 10.368, 9.276], [9.03, 9.536, 0.864], [2.672, 2.716, 10.253], [0.345, 4.796, 2.932], [10.217, 6.798, 0.397], [4.195, 8.712, 2.369], [8.179, 5.187, 5.168], [9.189, 2.598, 3.203], [5.338, 9.11, 4.603], [1.947, 1.556, 2.693], [8.89, 1.925, 8.945], [4.839, 6.232, 3.799], [2.164, 6.679, 3.551], [5.917, 3.211, 9.753], [6.813, 7.822, 9.993], [0.283, 5.775, 5.59], [5.276, 3.355, 1.961], [9.819, 4.12, 10.217]], "Sn": [[1.498, 6.367, 7.227], [7.941, 3.516, 9.709], [6.627, 8.661, 6.154], [3.65, 7.937, 4.231], [8.987, 0.702, 10.595], [4.075, 4.868, 2.405], [6.873, 6.487, 1.055], [6.511, 6.277, 8.45], [7.221, 3.579, 6.065], [8.613, 1.089, 4.502], [2.618, 1.251, 8.737], [3.437, 3.061, 5.616], [8.749, 9.002, 2.749], [0.962, 6.482, 1.848], [5.68, 9.734, 9.658], [9.209, 6.78, 6.182]], "Zn": [[7.153, 3.08, 2.515], [0.672, 2.92, 10.038], [3.441, 8.829, 7.724], [8.623, 8.587, 9.43], [3.252, 4.614, 9.802], [2.098, 0.874, 1.048], [5.511, 1.906, 0.62], [6.727, 6.276, 4.211], [0.313, 2.427, 2.5], [8.26, 0.679, 7.573], [2.359, 0.704, 4.333], [5.793, 0.878, 5.459], [4.362, 5.722, 6.57], [9.173, 4.602, 3.547], [1.11, 8.865, 10.12]]}}, "structure_relaxed_by_dft": {"cubic_cell_side_angstrom": 10.592, "positions_angstrom": {"Ga": [[5.296, 2.357, 8.295], [5.797, 9.582, 2.599], [0.489, 8.83, 4.401], [3.735, 7.766, 0.771], [0.539, 9.599, 7.459], [0.177, 2.021, 6.64], [1.559, 5.058, 4.414], [10.468, 5.671, 9.595]], "O": [[1.629, 5.342, 8.967], [0.017, 8.281, 6.097], [7.52, 5.462, 10.091], [2.272, 10.426, 7.309], [0.048, 1.529, 0.705], [7.96, 7.744, 7.584], [5.243, 4.074, 5.798], [10.28, 7.721, 3.086], [9.95, 10.258, 3.821], [10.058, 6.259, 7.911], [0.932, 2.248, 8.256], [6.558, 1.922, 7.086], [6.035, 6.702, 6.396], [7.539, 4.537, 7.805], [2.19, 10.475, 10.136], [5.388, 9.313, 7.582], [10.056, 0.3, 6.594], [2.958, 3.953, 3.796], [9.069, 2.548, 5.956], [10.175, 9.666, 9.125], [4.616, 5.608, 8.553], [1.596, 8.079, 8.266], [8.017, 7.824, 4.78], [5.641, 10.529, 0.964], [1.927, 7.972, 0.98], [7.404, 10.484, 3.158], [2.536, 4.874, 6.164], [2.524, 5.242, 1.131], [4.891, 6.221, 0.992], [4.67, 0.862, 9.239], [7.483, 5.203, 2.509], [1.49, 2.296, 5.374], [7.705, 2.168, 0.741], [6.916, 2.31, 4.404], [7.468, 10.482, 5.856], [4.122, 8.467, 9.738], [3.185, 7.415, 6.198], [6.992, 8.01, 2.291], [3.645, 2.635, 7.571], [4.079, 1.306, 4.927], [2.202, 9.38, 4.331], [7.543, 10.342, 9.249], [9.01, 9.502, 0.857], [2.705, 2.728, 10.234], [0.337, 4.752, 2.903], [10.15, 6.8, 0.401], [4.177, 8.663, 2.351], [8.15, 5.177, 5.147], [9.178, 2.584, 3.19], [5.322, 9.096, 4.585], [1.954, 1.559, 2.703], [8.879, 1.936, 8.896], [4.814, 6.21, 3.785], [2.13, 6.669, 3.557], [5.899, 3.242, 9.742], [6.78, 7.809, 9.974], [0.262, 5.75, 5.569], [5.25, 3.306, 1.964], [9.805, 4.104, 10.231]], "Sn": [[1.485, 6.36, 7.202], [7.928, 3.506, 9.698], [6.615, 8.651, 6.136], [3.635, 7.917, 4.214], [8.996, 0.693, 10.536], [4.069, 4.837, 2.387], [6.869, 6.467, 1.047], [6.508, 6.266, 8.421], [7.209, 3.568, 6.044], [8.618, 1.084, 4.492], [2.629, 1.247, 8.733], [3.432, 3.06, 5.598], [8.722, 8.98, 2.742], [0.938, 6.466, 1.845], [5.667, 9.708, 9.637], [9.169, 6.751, 6.164]], "Zn": [[7.138, 3.008, 2.494], [0.714, 2.937, 10.049], [3.434, 8.807, 7.705], [8.612, 8.552, 9.442], [3.278, 4.617, 9.759], [2.05, 0.818, 1.079], [5.432, 1.889, 0.598], [6.701, 6.261, 4.19], [0.348, 2.498, 2.484], [8.231, 0.666, 7.553], [2.331, 0.701, 4.346], [5.779, 0.872, 5.441], [4.349, 5.72, 6.533], [9.129, 4.578, 3.523], [1.102, 8.84, 10.093]]}}, "run_times": ["r²SCAN response to a field in our DFT code, 4 runs (98 to 103 atoms): 26 to 29 s each on one H100."]}